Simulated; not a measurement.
{"material": "amorphous SiO₂/largely crystalline HfO₂ with an oxide layer of 75% Sc and 25% In", "family": "dipole layers between amorphous silica and largely crystalline hafnia", "design": {"dopant": "Sc", "codopant": "In", "share": 25}, "added_cations_1e14_per_cm2": {"In": 1.81, "Sc": 5.44}, "method": "Learned potentials made this structure. NEP89 quenched the two films, and PET-MAD relaxed them, and then, with every mass set to 25 u, melted the middle of the stack at 5000 K, held it at 3200 K for 4.5 ps, cooled it to 1400 K in 9 ps and then to 100 K, and relaxed it. r²SCAN at 500 eV (PAW, Γ point, dipole correction) then relaxed it for up to 12 steps, towards 0.12 eV/Å. Atoms tagged 0 stayed where the potentials put them, and those tagged 2 moved as one body. The undoped stacks' and crystalline oxides' values were calculated beforehand in the DFT code, with the same PAW files. A threshold shift is the vacuum step of a blank, which is the same stack with a layer of HfO₂, less this stack's.", "check_against_measurements": "This method missed its check: for six elements, differences between mean shifts were 0.32 V off, where 0.25 was allowed and predicting no change gives 0.44. That supports a large change's direction, and not its size. The other quantities are unchecked. No measured shift was compared for In. Measured with Sc alone, in other stacks: −0.05 V for a whole film of its oxide, with fixed charge taken out (Adachi et al., ECS Transactions 11(4), 157, 2007).", "limits": "There is no silicon channel, gate metal or fixed charge, and the layer was put at the interface by hand. The potentials have no explicit long-range electrostatics. PET-MAD's energies favour large dipoles more than r²SCAN's do, so it probably exaggerates differences between layers. The slab's free faces can set its gap. The melt's height is fixed by an assumed volume for each oxide, which the added thickness mostly repeats.", "note": "This is one small glass. Its step scatters from glass to glass by 0.6 to 1.2 V, depending on the layer, so only the mean of many is a prediction. A state's shares are as the DFT code divides it among the atoms, and another division would give other shares.", "zero_of_the_shifts": "The blank only adds HfO₂ to HfO₂, which should shift nothing, yet its vacuum step lies 0.26 ± 0.05 V from that of the stack with no layer, for an unknown cause. So the zero of these shifts is unsure by about that much, and those from the blank were mostly more negative than the measured ones. This layer's mean shift is negative from the blank and positive from the stack with no layer, so the calculation doesn't show which way it moves a threshold.", "threshold_shift_of_all_cells_V": {"mean": -0.006, "standard_error": 0.071, "cells": 124, "mean_from_the_stack_with_no_layer": 0.261}, "r2SCAN": {"vacuum_step_hafnia_less_silica_eV": 0.3, "slab_gap_eV": 3.93, "highest_filled_state_shares": {"Si": 0.0, "O": 0.94, "Hf": 0.06, "In": 0.0, "Sc": 0.0}, "lowest_empty_state_shares": {"Si": 0.02, "O": 0.46, "Hf": 0.2, "In": 0.21, "Sc": 0.1}, "threshold_shift_V": -0.697, "largest_force_left_eV_per_angstrom": 0.087, "dopants": {"In": {"effective_coordination_number": 5.22, "oxygen_bond_angstrom": 2.154, "share_of_its_oxygens_on_Si": 0.55, "share_of_its_oxygens_on_Hf": 0.55}, "Sc": {"effective_coordination_number": 5.74, "oxygen_bond_angstrom": 2.124, "share_of_its_oxygens_on_Si": 0.59, "share_of_its_oxygens_on_Hf": 0.55}}, "Si_O_Si_bridges": 40, "oxygens_on_one_Si": 16, "O_O_bonds": 0}, "structure_from_the_learned_potentials": {"cell_angstrom": [10.5, 10.5, 30.0], "elements": "Si O O Si Si Si Si O O Si Si O Si O O O O O O Si O O Si O O O O Si O Si O Si O O O O O O Si O O O Si O Si O Si Si O Si O Si Si O O Si O O O O O O O Si O Si O O O O O O O O O O Hf O O O O O O Hf Hf O Hf Hf Hf Hf O Hf O O Hf Hf Hf O O O O O O Hf Hf O O O O O O O Hf O O Hf O O O O O Hf O Hf O O O O O O O Hf O Hf O Hf Hf O O O Hf O Hf Hf O In Sc O Sc O O Sc Sc O O O O O Sc O Sc O O In", "tags": "11100111110010101000110110011010100010101011100001110010100110110111010111121121121111111211121121112122112111212211122121112212122112112111221111111111111111111111", "positions_angstrom": [[0.436, 8.911, 14.059], [3.444, 4.237, 10.779], [1.821, 9.528, 14.663], [3.596, 3.694, 6.819], [5.059, 10.08, 8.639], [5.441, 7.419, 14.759], [10.48, 6.504, 10.913], [0.013, 9.678, 12.582], [8.855, 1.808, 13.305], [2.872, 10.325, 15.6], [6.963, 6.134, 8.406], [6.933, 4.547, 8.697], [0.53, 9.551, 11.012], [4.485, 0.013, 5.429], [4.491, 10.025, 15.508], [4.47, 0.942, 7.943], [0.472, 7.337, 14.038], [0.477, 1.61, 8.086], [4.698, 9.013, 7.491], [1.615, 8.083, 7.278], [1.195, 5.562, 11.431], [10.176, 5.84, 9.5], [4.222, 6.594, 6.772], [9.067, 6.525, 11.66], [7.932, 3.209, 11.051], [10.227, 4.294, 7.428], [6.672, 10.283, 8.806], [3.393, 0.422, 10.916], [1.522, 3.186, 12.188], [5.058, 1.201, 6.426], [4.759, 4.138, 13.035], [3.952, 9.093, 6.027], [10.104, 10.396, 9.968], [4.401, 7.62, 5.491], [2.312, 8.982, 6.069], [0.42, 6.954, 7.206], [8.239, 5.172, 15.489], [8.428, 6.353, 7.704], [4.128, 3.125, 9.81], [5.656, 6.439, 7.514], [0.573, 7.987, 10.687], [4.059, 3.789, 8.367], [0.92, 3.648, 13.667], [3.226, 1.8, 10.095], [7.155, 3.219, 9.62], [4.502, 2.638, 5.975], [7.608, 0.792, 7.907], [0.862, 3.185, 7.903], [8.03, 2.126, 8.778], [7.557, 7.138, 11.406], [2.759, 9.714, 17.174], [1.826, 4.182, 10.868], [9.959, 5.845, 7.944], [2.048, 3.235, 6.803], [7.664, 8.632, 12.059], [10.395, 0.1, 8.34], [7.068, 7.02, 9.81], [1.39, 3.783, 9.33], [3.802, 5.15, 6.171], [2.009, 10.138, 10.987], [0.392, 2.386, 14.54], [8.996, 0.065, 7.478], [1.278, 6.771, 16.757], [6.13, 4.928, 13.212], [0.916, 9.347, 8.079], [7.626, 2.408, 12.449], [5.666, 2.738, 10.082], [4.418, 9.93, 10.112], [6.688, 1.162, 6.59], [10.189, 4.66, 13.75], [2.917, 7.122, 7.687], [5.964, 5.865, 14.569], [3.67, 10.392, 20.588], [10.288, 5.829, 19.471], [8.984, 10.338, 19.973], [6.655, 0.22, 24.571], [6.013, 1.152, 16.234], [7.231, 3.697, 13.439], [8.584, 5.996, 22.931], [6.672, 1.721, 19.839], [1.766, 1.375, 18.008], [9.849, 3.956, 22.19], [7.69, 0.624, 17.606], [10.398, 0.694, 18.63], [1.582, 8.206, 18.08], [4.52, 1.917, 17.472], [7.793, 2.639, 18.411], [4.973, 6.901, 20.052], [0.133, 2.341, 21.33], [5.182, 5.796, 23.441], [1.289, 3.619, 20.027], [5.526, 2.199, 21.592], [7.179, 2.892, 16.351], [3.495, 9.388, 23.399], [6.969, 10.143, 19.675], [10.254, 5.933, 21.6], [7.521, 7.574, 22.225], [1.03, 0.69, 20.381], [6.422, 7.993, 15.967], [3.959, 2.469, 20.088], [6.567, 4.798, 24.415], [4.002, 7.286, 15.563], [0.287, 7.497, 22.695], [5.415, 9.839, 23.381], [3.515, 0.713, 18.831], [6.358, 8.404, 20.602], [7.328, 2.663, 22.482], [3.62, 7.543, 21.239], [6.089, 6.069, 21.607], [5.272, 10.102, 18.303], [1.906, 2.46, 22.316], [8.929, 7.463, 20.71], [2.659, 0.531, 22.144], [5.98, 7.867, 23.551], [9.1, 7.297, 16.879], [8.472, 6.83, 18.739], [5.325, 1.81, 14.517], [6.3, 0.252, 21.764], [4.54, 4.083, 22.418], [8.49, 4.684, 18.142], [3.428, 6.528, 23.943], [2.824, 4.099, 21.313], [6.463, 6.448, 18.372], [4.172, 3.778, 18.342], [8.463, 9.254, 22.842], [9.807, 0.788, 22.286], [3.914, 5.114, 19.837], [8.819, 2.384, 24.52], [6.585, 5.998, 12.097], [1.755, 5.622, 21.909], [4.375, 1.274, 22.968], [0.103, 4.151, 18.417], [10.368, 9.62, 17.401], [8.097, 0.912, 23.402], [0.777, 8.501, 19.808], [10.17, 9.334, 21.453], [8.221, 4.039, 23.616], [7.733, 8.708, 18.379], [2.253, 4.05, 17.538], [9.488, 2.603, 19.612], [2.378, 7.655, 22.699], [1.373, 9.586, 22.447], [6.712, 5.047, 16.789], [8.399, 9.251, 16.548], [9.918, 2.216, 17.279], [5.444, 10.329, 13.44], [4.742, 8.523, 17.146], [2.722, 1.391, 15.293], [10.074, 6.112, 15.422], [3.57, 7.613, 18.494], [5.295, 8.298, 13.442], [1.362, 2.566, 16.297], [8.992, 3.345, 14.991], [2.308, 4.06, 14.536], [3.863, 0.805, 12.427], [9.561, 9.413, 14.795], [6.818, 0.982, 12.26], [7.214, 10.38, 15.023], [3.751, 2.61, 13.67], [4.672, 4.792, 16.639], [8.418, 10.226, 13.18], [0.102, 4.382, 16.349], [6.178, 3.86, 18.493], [2.815, 5.58, 16.004]]}, "structure_after_r2SCAN": {"cell_angstrom": [10.5, 10.5, 30.0], "elements": "Si O O Si Si Si Si O O Si Si O Si O O O O O O Si O O Si O O O O Si O Si O Si O O O O O O Si O O O Si O Si O Si Si O Si O Si Si O O Si O O O O O O O Si O Si O O O O O O O O O O Hf O O O O O O Hf Hf O Hf Hf Hf Hf O Hf O O Hf Hf Hf O O O O O O Hf Hf O O O O O O O Hf O O Hf O O O O O Hf O Hf O O O O O O O Hf O Hf O Hf Hf O O O Hf O Hf Hf O In Sc O Sc O O Sc Sc O O O O O Sc O Sc O O In", "tags": "11100111110010101000110110011010100010101011100001110010100110110111010111121121121111111211121121112122112111212211122121112212122112112111221111111111111111111111", "positions_angstrom": [[0.372, 8.866, 13.942], [3.429, 4.279, 10.745], [1.756, 9.486, 14.521], [3.596, 3.694, 6.819], [5.059, 10.08, 8.639], [5.323, 7.399, 14.588], [10.466, 6.512, 10.905], [-0.035, 9.671, 12.496], [8.777, 1.784, 13.282], [2.8, 10.284, 15.457], [6.963, 6.134, 8.406], [6.933, 4.547, 8.697], [0.507, 9.546, 10.952], [4.485, 0.013, 5.429], [4.413, 9.986, 15.36], [4.47, 0.942, 7.943], [0.407, 7.295, 13.863], [0.477, 1.61, 8.086], [4.698, 9.013, 7.491], [1.615, 8.083, 7.278], [1.201, 5.593, 11.416], [10.158, 5.819, 9.501], [4.222, 6.594, 6.772], [9.044, 6.564, 11.628], [7.948, 3.208, 11.028], [10.227, 4.294, 7.428], [6.672, 10.283, 8.806], [3.358, 0.427, 10.87], [1.46, 3.168, 12.088], [5.058, 1.201, 6.426], [4.698, 4.088, 12.921], [3.952, 9.093, 6.027], [10.058, 10.398, 9.943], [4.401, 7.62, 5.491], [2.312, 8.982, 6.069], [0.42, 6.954, 7.206], [8.132, 5.133, 15.328], [8.428, 6.353, 7.704], [4.122, 3.146, 9.816], [5.656, 6.439, 7.514], [0.56, 7.987, 10.613], [4.059, 3.789, 8.367], [0.843, 3.626, 13.557], [3.224, 1.816, 10.07], [7.154, 3.221, 9.615], [4.502, 2.638, 5.975], [7.608, 0.792, 7.907], [0.862, 3.185, 7.903], [8.03, 2.126, 8.778], [7.518, 7.132, 11.372], [2.667, 9.672, 17.018], [1.816, 4.21, 10.843], [9.959, 5.845, 7.944], [2.048, 3.235, 6.803], [7.586, 8.618, 12.033], [10.395, 0.1, 8.34], [7.049, 7.044, 9.777], [1.39, 3.783, 9.33], [3.802, 5.15, 6.171], [1.967, 10.157, 10.881], [0.336, 2.353, 14.418], [8.996, 0.065, 7.478], [1.142, 6.76, 16.599], [6.06, 4.884, 13.106], [0.916, 9.347, 8.079], [7.571, 2.391, 12.401], [5.661, 2.76, 10.086], [4.4, 9.929, 10.099], [6.688, 1.162, 6.59], [10.096, 4.617, 13.623], [2.917, 7.122, 7.687], [5.854, 5.841, 14.439], [3.475, 10.352, 20.379], [10.135, 5.805, 19.292], [8.815, 10.296, 19.786], [6.46, 0.173, 24.38], [5.898, 1.1, 16.125], [7.141, 3.66, 13.373], [8.39, 5.95, 22.74], [6.475, 1.689, 19.663], [1.618, 1.298, 17.832], [9.654, 3.909, 21.998], [7.601, 0.615, 17.461], [10.228, 0.686, 18.44], [1.438, 8.185, 17.93], [4.394, 1.91, 17.3], [7.611, 2.638, 18.283], [4.804, 6.845, 19.881], [-0.062, 2.295, 21.157], [4.987, 5.75, 23.249], [1.112, 3.565, 19.839], [5.324, 2.166, 21.416], [7.034, 2.877, 16.242], [3.3, 9.341, 23.208], [6.814, 10.107, 19.509], [10.06, 5.889, 21.425], [7.326, 7.528, 22.034], [0.82, 0.655, 20.197], [6.319, 7.98, 15.774], [3.787, 2.433, 19.903], [6.372, 4.751, 24.223], [3.892, 7.271, 15.405], [0.092, 7.45, 22.504], [5.22, 9.792, 23.189], [3.393, 0.672, 18.624], [6.17, 8.366, 20.407], [7.134, 2.616, 22.29], [3.448, 7.495, 21.059], [5.914, 6.006, 21.413], [5.178, 10.106, 18.074], [1.712, 2.413, 22.124], [8.739, 7.42, 20.528], [2.464, 0.484, 21.952], [5.785, 7.82, 23.36], [8.963, 7.264, 16.71], [8.314, 6.795, 18.561], [5.276, 1.771, 14.398], [6.105, 0.205, 21.572], [4.346, 4.036, 22.226], [8.336, 4.671, 17.973], [3.233, 6.481, 23.752], [2.627, 4.057, 21.132], [6.291, 6.446, 18.165], [4.039, 3.754, 18.19], [8.268, 9.207, 22.651], [9.612, 0.741, 22.095], [3.721, 5.082, 19.675], [8.624, 2.337, 24.329], [6.571, 5.938, 11.998], [1.56, 5.576, 21.717], [4.18, 1.227, 22.776], [-0.044, 4.137, 18.244], [10.246, 9.585, 17.255], [7.902, 0.865, 23.21], [0.622, 8.434, 19.652], [9.98, 9.29, 21.27], [8.026, 3.992, 23.425], [7.589, 8.674, 18.207], [2.121, 4.03, 17.388], [9.316, 2.569, 19.423], [2.183, 7.608, 22.507], [1.178, 9.54, 22.256], [6.571, 5.02, 16.604], [8.278, 9.205, 16.395], [9.797, 2.226, 17.071], [5.42, 10.281, 13.315], [4.65, 8.456, 16.997], [2.646, 1.351, 15.174], [9.946, 6.089, 15.251], [3.432, 7.576, 18.309], [5.165, 8.253, 13.259], [1.284, 2.533, 16.17], [8.934, 3.291, 14.963], [2.231, 4.036, 14.417], [3.801, 0.778, 12.382], [9.494, 9.35, 14.675], [6.784, 0.965, 12.147], [7.143, 10.35, 14.883], [3.689, 2.571, 13.606], [4.531, 4.761, 16.479], [8.377, 10.223, 13.103], [-0.009, 4.377, 16.181], [6.027, 3.883, 18.366], [2.69, 5.578, 15.857]]}, "run_times": ["melt and quench of 2 cells with the learned potential PET-MAD, 64 runs (164 atoms): 2,433 to 5,319 s each on 4 vCPUs (AMD EPYC, Intel Xeon).", "r²SCAN relaxation, 126 runs (164 atoms): 102 to 1,076 s each on 16 vCPUs (AMD EPYC, Intel Xeon).", "HSE06 single point, 4 runs (164 atoms): 652 to 1,494 s each on 16 vCPUs (AMD EPYC, Intel Xeon)."]}